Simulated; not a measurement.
{"formula": "Rb2SrOs2O7", "space_group": "I4/mmm", "property": "effective masses", "method": {"name": "r²SCAN without spin–orbit coupling or phonons, as the bare bands' conductivity masses, averaged over each edge's carriers at 300 K", "program": "The DFT code and BoltzTraP2 26.3.1", "known_error": "We have no test on magnets or on bands as narrow as its holes', whose masses depend strongly on the functional, and whose real carriers often hop as small polarons."}, "notes": ["A carrier's mass is the harmonic mean over directions.", "The distance to the next band is the least at one k-point, among the states within 0.1 eV of the edge.", "Spin–orbit coupling on its heavy atoms can change the masses markedly.", "The moments are held in their order, which a real crystal may have lost at 300 K. Another order, even of nearly the same energy, can halve or double a heavy mass.", "Values are capped at 50 mₑ. A heavier mass is only rough, and the interpolation's noise can make it far too light.", "The remaining notes are on the crystal's structure and ground state.", "With spin–orbit coupling a gap in r²SCAN is usually too narrow, so it needn't be nearer the real one than the gap without.", "The magnetic orders were compared without spin–orbit coupling, which is strong on Os, and can change which is lowest.", "r²SCAN can choose the wrong magnetic order, or give one to a crystal that really has none."], "caution": "Some of these results are doubtful; see the notes after them.", "values": {"electron_mass_mₑ": 0.87, "electron_masses_by_direction_mₑ": {"in the ab plane": 0.58, "along c": "over 50"}, "electron_density_of_states_mass_mₑ": 4.3, "effective_density_of_conduction_states_at_300_K_per_cm3": 2.2e+20, "distance_to_the_next_conduction_band_of_its_spin_eV": 0.0, "hole_mass_mₑ": 3.2, "hole_masses_by_direction_mₑ": {"in the ab plane": 2.1, "along c": "over 50"}, "hole_density_of_states_mass_mₑ": 7.0, "effective_density_of_valence_states_at_300_K_per_cm3": 4.7e+20, "distance_to_the_next_valence_band_of_its_spin_eV": 0.0}, "structure": {"cell": {"a": 3.92, "c": 22.241}, "sites": [["Rb", "4e", 0, 0, 0.1914], ["Sr", "2a", 0, 0, 0], ["Os", "4e", 0, 0, 0.4083], ["O", "2b", 0, 0, 0.5], ["O", "4e", 0, 0, 0.3246], ["O", "8g", 0, 0.5, 0.0854]], "relaxed_in": "r²SCAN", "starting_structure": "a calculated one from the Open Quantum Materials Database"}, "ground_state": {"method": "r²SCAN", "program": "dft", "energy_above_hull_meV_per_atom": 12, "magnetic_order": "antiferromagnetic"}, "notes_on_the_results": {"notes": ["Electrons: 0.58 mₑ in the ab plane and over 950 along c, with a harmonic mean of 0.87. Their density-of-states mass, with all bands and valleys, is 4.29 mₑ. At the edge's own wavevector, the next band of its spin lies 0.02 eV higher. Among the states within 0.1 eV of the edge, that vertical distance falls to zero.", "Holes: 2.11 mₑ in the ab plane and over 840 along c, with a harmonic mean of 3.16. Their density-of-states mass, with all bands and valleys, is 7.01 mₑ. Two bands of one spin meet at the edge, to within 5 meV.", "The gap of these bands, 0.67 eV, is well under HSE06's, 1.99, so their edges may be other states than the real ones, or have other shapes.", "The magnetic cell is twice as large as the crystal's primitive cell. That folds the bands, so the next band can be the same one, brought from another wavevector.", "The remaining notes are on the crystal's structure and ground state.", "Without a U, the gap in r²SCAN of a compound with moments on an open d shell can be several times too narrow."]}, "run_times": {"this_property": ["r²SCAN single point with band energies, 7 runs (24 atoms, 189 k-points, spin-polarised): from 11 s (bands at 1 k-point) to 85 s (bands at 320 k-points) on 16 vCPUs, summing to 6.6 min.", "BoltzTraP2, band interpolation and Boltzmann transport (24 atoms, 16 bands, 745 irreducible k-points): 19 s on 4 vCPUs (AMD EPYC).", "Together these used 1.8 vCPU-hours."]}}